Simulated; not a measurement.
{"formula": "CuZnV2O7", "space_group": "C2", "property": "band gap and magnetic moments under pressure", "method": {"name": "r²SCAN, from cells of slightly less and more volume with the shape and atoms relaxed, at 0 K", "program": "dft", "known_error": "In our tests of r²SCAN on nine mostly stiff crystals without moments, the gap's dE/d ln V was on average 1.0 eV from the measured one and its dE/dP 7 meV per GPa, though a soft crystal's error per GPa can be many times that, and those tests say nothing of a magnet's slopes."}, "notes": ["The remaining notes are on the crystal's structure and ground state.", "r²SCAN can choose the wrong magnetic order, or give one to a crystal that really has none."], "caution": "The crystal's structure or ground state is in some doubt; see the notes after the results.", "values": {"gap_slope_with_pressure_meV_per_GPa": null, "gap_slope_with_log_volume_eV": null, "least_direct_gap_slope_with_log_volume_eV": null, "log_moment_slope_with_log_volume": null, "hydrostatic_bulk_modulus_GPa": null}, "structure": {"cell": {"a": 7.597, "b": 8.092, "c": 10.089, "beta": 110.5}, "sites": [["Cu", "4c", 0.197, 0, 0.2369], ["Zn", "4c", 0.1636, 0.8539, 0.7289], ["V", "4c", 0.2254, 0.6544, 0.036], ["V", "4c", 0.2387, 0.1866, 0.5435], ["O", "2a", 0, 0.564, 0], ["O", "2b", 0, 0.2428, 0.5], ["O", "4c", 0.1209, 0.8399, 0.3532], ["O", "4c", 0.1133, 0.0309, 0.8508], ["O", "4c", 0.2376, 0.1809, 0.1246], ["O", "4c", 0.2146, 0.6602, 0.6097], ["O", "4c", 0.2239, 0.511, 0.367], ["O", "4c", 0.2717, 0.3368, 0.8885]], "relaxed_in": "r²SCAN", "starting_structure": "a calculated one from the Materials Project"}, "ground_state": {"method": "r²SCAN", "program": "dft", "energy_above_hull_meV_per_atom": 3, "band_gap_eV": 1.28, "magnetic_order": "ferromagnetic"}, "notes_on_the_results": {"notes": ["Under pressure the structure rearranges, with atoms moving by up to 0.12 Å, so the numbers that follow may be far off, and don't count as results. With 2% less and more volume (steps of 0.02 in ln V), and the shape and atoms relaxed, in the same magnetic order, the pressure changes by +1.13 and −1.17 GPa, which is a bulk modulus of 57.6 GPa. Each 1% of volume changes a by 0.73%, b by 0.10% and c by 0.15%, and the angles too. The r²SCAN gap changes by −16 meV when squeezed and by +28 meV when stretched. Those make no single slope. The squeezed side alone gives a dE/d ln V of 0.78 eV and the stretched side 1.39, and neither counts as a result. The least direct gap changes by −43 meV when squeezed and by +53 meV when stretched. Those make no single slope. The squeezed side alone gives a dE/d ln V of 2.15 eV and the stretched side 2.67, and neither counts as a result. The integral of the spin density's size, which is 0.10 μB per atom, changes by −0.07% when squeezed and by +0.12% when stretched, so d ln m/d ln V is 0.05. The net moment doesn't change.", "The remaining notes are on the crystal's structure and ground state.", "Without a U, the gap in r²SCAN of a compound with moments on an open d shell can be several times too narrow."]}, "run_times": {"this_property": ["r²SCAN relaxation in a fixed cell, 7 runs (22 atoms, 144 k-points, spin-polarised): from 60 s (2 steps) to 2.2 min (6 steps) on 16 vCPUs (AMD EPYC), summing to 12 min.", "r²SCAN single point with band energies, 3 runs (22 atoms, 144 k-points, bands at 43 k-points, spin-polarised): 35 to 46 s each on 16 vCPUs (AMD EPYC), summing to 2.1 min.", "Together these used 3.8 vCPU-hours."]}}